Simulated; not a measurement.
{"formula": "K3USn2S6", "space_group": "C2/m", "property": "refractive index and optical absorption", "method": {"name": "r²SCAN+rVV10 by independent particles, moved to HSE06's gap, without excitons, local fields, phonons or spin–orbit coupling", "program": "dft", "known_error": "We have no test on magnets, and in our tests on 54 other crystals with direct gaps over 1.2 eV, it missed the refractive index measured below the gap by 3% on average."}, "notes": ["In a magnet one shift for all transitions is crude, and those within an ion's own shell, which colour many such crystals, are missing. With uranium, spin–orbit coupling could lower the edge by anything from almost nothing to about 1.2 eV, and no value from this spectrum is corrected for that. If p, d or f levels of uranium form a band edge, spin–orbit coupling mixes them, which can brighten a weak or forbidden transition, though not one that parity forbids, and can shrink the spread between polarisations. r²SCAN+rVV10 misplaces the f levels of uranium, so the transitions from or to them are unreliable.", "Spin–orbit coupling, which is left out, splits a partly filled f shell, and may change the gap and this spectrum markedly.", "The onsets share the error of HSE06's gap. We have no test on such magnets, and in our tests on four magnetic dioxides of actinides HSE06 missed the measured gap by 0.3 eV on average.", "The remaining notes are on the crystal's structure and ground state.", "A partly filled 5f shell has several states in r²SCAN, and a calculation can end in one that is up to 0.1 eV per atom above the lowest, with another gap and another ranking of the magnetic orders.", "The ground state's moments on uranium are the spins alone, without the orbital moments that spin–orbit coupling brings. The real moments on uranium, and their order, may be quite different, or they may vanish.", "r²SCAN puts the filled 5f levels of uranium too high and the empty ones too low, so the real gap may be much wider than r²SCAN's.", "With spin–orbit coupling a gap in r²SCAN+rVV10 is usually too narrow, so it needn't be nearer the real one than the gap without.", "r²SCAN+rVV10 can choose the wrong magnetic order, or give one to a crystal that really has none."], "values": {"refractive_index_at_long_wavelengths": 2.57, "electronic_permittivity": 6.61, "refractive_index_at_589_nm": 2.97, "refractive_index_at_589_nm_by_polarisation": {"perpendicular to the ab plane": 2.46, "at 31° from a": 3.17, "at 31° from b": 3.22}, "birefringence_at_long_wavelengths": 0.398, "birefringence_at_589_nm": 0.76, "abbe_number": null, "onset_of_direct_absorption_at_1_per_μm_eV": 1.91, "onset_above_band_gap_eV": 0.24, "onset_of_direct_absorption_at_10_per_μm_eV": 2.34, "direct_absorption_at_589_nm_per_μm": 5.4, "efficiency_of_an_ideal_solar_cell_0.5_μm_thick_by_direct_absorption_percent": 21.5}, "structure": {"cell": {"a": 7.218, "b": 12.483, "c": 7.463, "beta": 108.75}, "sites": [["K", "2a", 0, 0, 0], ["K", "4g", 0, 0.3246, 0], ["U", "2d", 0, 0.5, 0.5], ["Sn", "4h", 0, 0.1652, 0.5], ["S", "4i", 0.2615, 0, 0.7055], ["S", "8j", 0.2218, 0.346, 0.7035]], "relaxed_in": "r²SCAN+rVV10", "starting_structure": "a calculated one from the Alexandria database"}, "ground_state": {"method": "r²SCAN+rVV10", "program": "dft", "energy_above_hull_meV_per_atom": 4, "magnetic_order": "antiferromagnetic"}, "notes_on_the_results": {"notes": ["Every transition is moved up by 0.62 eV, which makes the least direct gap 1.68 eV, as in HSE06. That is also its band gap, to within 0.02 eV.", "The transition across r²SCAN+rVV10's least direct gap is forbidden or nearly so: its Kane energy 2|p|²/m is under 0.01 eV. The first transition at that point whose mean Kane energy is 1 eV or more lies 1.86 eV higher.", "Some polarisation reaches 1 per μm at 1.87 eV, and at 2.36 eV all of them do, a spread of 0.48 eV. The first polarisation lies at 29° from a and the last perpendicular to the ab plane, 90° apart.", "Up to 9 eV, the mean ε₂, smoothed by 0.1 eV, has peaks of 3.0 at 2.5 eV, 9.4 at 4.1 eV, 10 at 5.4 eV and 8.7 at 6.7 eV.", "Light of 589 nm lies above the direct gap, so the index there is the real part of a complex one, which we haven't tested and which can change fast with the wavelength. The mean index doesn't rise from 656 nm to 486, where it is 2.95 and 2.76, so it has no Abbe number.", "Sunlight (AM1.5G) offers 23.5 mA/cm² above the band gap of 1.67 eV, of which a film 500 nm thick on a mirror, with no reflection at its front, absorbs 17.1. With only the radiative loss of a perfect absorber with that gap, a film's efficiency would be 21.5%."]}, "run_times": {"this_property": ["HSE06 single point with band energies, 2 runs (24 atoms, 18 k-points, bands at 6 k-points, spin-polarised): 13 to 38 min each on 32 vCPUs (Intel Xeon).", "PBEsol+U single point, 2 runs (24 atoms, 4 k-points, spin-polarised): 23 to 67 s each on 4 vCPUs (Intel Xeon).", "PBEsol+U single point (24 atoms, 4 k-points, spin-polarised): 51 s on 16 vCPUs (AMD EPYC).", "PBEsol+U search for the lowest filling of the orbitals (24 atoms, 4 k-points, spin-polarised, light settings): 8.1 min on 4 vCPUs (Intel Xeon).", "r²SCAN+rVV10 single point with independent-particle optics, 2 runs (24 atoms, 90 k-points, spin-polarised): 3.0 min (1 k-point for the optics, 61 empty bands) and 39 min (138 empty bands, k·p interpolation between the k-points) on 16 vCPUs.", "Together these used 40 vCPU-hours."]}}